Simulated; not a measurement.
{"formula": "C12H21NO2", "space_group": "Cc", "property": "electric field gradients and quadrupole couplings", "method": {"name": "r²SCAN+rVV10", "program": "dft", "known_error": "In our tests on 74 crystals, 83 quadrupole couplings of various elements lay typically 10% from the measured ones, and within 25% four times in five, though small ones can be far off."}, "notes": ["The gradients are for atoms at rest. Vzz is the tensor's principal value of largest size. A coupling is the size of eQVzz/h, for the isotope's tabulated quadrupole moment Q (Stone, IAEA, INDC(NDS)-0833, 2021). A site's number counts its element's sites in the structure's order.", "Our tests had no ²H, and no ¹⁴N in a molecule. Where water or a CH₃, NH₃ or NH₄ group turns, a measured coupling is an average, and can be far smaller.", "The remaining notes are on the crystal's structure and ground state.", "In a crystal of molecules, the gap in r²SCAN+rVV10 was typically 35 to 45% narrower than by G₀W₀ in our tests."], "caution": "Some of these results are doubtful; see the notes after them.", "values": {"sites": {"C1": {"Vzz_1e21_V_per_m2": -4.02, "asymmetry": 0.02}, "C2": {"Vzz_1e21_V_per_m2": -0.76, "asymmetry": 0.9}, "C3": {"Vzz_1e21_V_per_m2": 0.84, "asymmetry": 0.33}, "C4": {"Vzz_1e21_V_per_m2": 0.75, "asymmetry": 0.59}, "C5": {"Vzz_1e21_V_per_m2": 1.43, "asymmetry": 0.38}, "C6": {"Vzz_1e21_V_per_m2": 3.8, "asymmetry": 0.11}, "C7": {"Vzz_1e21_V_per_m2": 0.65, "asymmetry": 0.51}, "C8": {"Vzz_1e21_V_per_m2": 1.33, "asymmetry": 0.55}, "C9": {"Vzz_1e21_V_per_m2": -0.36, "asymmetry": 0.79}, "C10": {"Vzz_1e21_V_per_m2": 3.13, "asymmetry": 0.52}, "C11": {"Vzz_1e21_V_per_m2": 1.68, "asymmetry": 0.28}, "C12": {"Vzz_1e21_V_per_m2": 0.62, "asymmetry": 0.64}, "H1": {"Vzz_1e21_V_per_m2": 3.45, "asymmetry": 0.16, "isotope": "2H", "quadrupole_coupling_size_MHz": 0.238, "highest_NQR_line_MHz": 0.188}, "H2": {"Vzz_1e21_V_per_m2": 2.83, "asymmetry": 0.03, "isotope": "2H", "quadrupole_coupling_size_MHz": 0.195, "highest_NQR_line_MHz": 0.148}, "H3": {"Vzz_1e21_V_per_m2": 2.8, "asymmetry": 0.03, "isotope": "2H", "quadrupole_coupling_size_MHz": 0.194, "highest_NQR_line_MHz": 0.147}, "H4": {"Vzz_1e21_V_per_m2": 2.84, "asymmetry": 0.02, "isotope": "2H", "quadrupole_coupling_size_MHz": 0.197, "highest_NQR_line_MHz": 0.148}, "H5": {"Vzz_1e21_V_per_m2": 2.77, "asymmetry": 0.04, "isotope": "2H", "quadrupole_coupling_size_MHz": 0.191, "highest_NQR_line_MHz": 0.145}, "H6": {"Vzz_1e21_V_per_m2": 2.72, "asymmetry": 0.02, "isotope": "2H", "quadrupole_coupling_size_MHz": 0.188, "highest_NQR_line_MHz": 0.142}, "H7": {"Vzz_1e21_V_per_m2": 2.82, "asymmetry": 0.04, "isotope": "2H", "quadrupole_coupling_size_MHz": 0.195, "highest_NQR_line_MHz": 0.148}, "H8": {"Vzz_1e21_V_per_m2": 2.65, "asymmetry": 0.04, "isotope": "2H", "quadrupole_coupling_size_MHz": 0.183, "highest_NQR_line_MHz": 0.139}, "H9": {"Vzz_1e21_V_per_m2": 2.8, "asymmetry": 0.03, "isotope": "2H", "quadrupole_coupling_size_MHz": 0.194, "highest_NQR_line_MHz": 0.147}, "H10": {"Vzz_1e21_V_per_m2": 2.83, "asymmetry": 0.04, "isotope": "2H", "quadrupole_coupling_size_MHz": 0.195, "highest_NQR_line_MHz": 0.148}, "H11": {"Vzz_1e21_V_per_m2": 2.81, "asymmetry": 0.03, "isotope": "2H", "quadrupole_coupling_size_MHz": 0.194, "highest_NQR_line_MHz": 0.147}, "H12": {"Vzz_1e21_V_per_m2": 2.82, "asymmetry": 0.03, "isotope": "2H", "quadrupole_coupling_size_MHz": 0.195, "highest_NQR_line_MHz": 0.148}, "H13": {"Vzz_1e21_V_per_m2": 3.13, "asymmetry": 0.17, "isotope": "2H", "quadrupole_coupling_size_MHz": 0.216, "highest_NQR_line_MHz": 0.172}, "H14": {"Vzz_1e21_V_per_m2": 2.71, "asymmetry": 0.03, "isotope": "2H", "quadrupole_coupling_size_MHz": 0.188, "highest_NQR_line_MHz": 0.142}, "H15": {"Vzz_1e21_V_per_m2": 2.55, "asymmetry": 0.02, "isotope": "2H", "quadrupole_coupling_size_MHz": 0.176, "highest_NQR_line_MHz": 0.133}, "H16": {"Vzz_1e21_V_per_m2": 2.68, "asymmetry": 0.02, "isotope": "2H", "quadrupole_coupling_size_MHz": 0.185, "highest_NQR_line_MHz": 0.14}, "H17": {"Vzz_1e21_V_per_m2": 2.79, "asymmetry": 0.03, "isotope": "2H", "quadrupole_coupling_size_MHz": 0.193, "highest_NQR_line_MHz": 0.146}, "H18": {"Vzz_1e21_V_per_m2": 2.82, "asymmetry": 0.03, "isotope": "2H", "quadrupole_coupling_size_MHz": 0.195, "highest_NQR_line_MHz": 0.148}, "H19": {"Vzz_1e21_V_per_m2": 2.81, "asymmetry": 0.02, "isotope": "2H", "quadrupole_coupling_size_MHz": 0.194, "highest_NQR_line_MHz": 0.147}, "H20": {"Vzz_1e21_V_per_m2": 2.78, "asymmetry": 0.03, "isotope": "2H", "quadrupole_coupling_size_MHz": 0.192, "highest_NQR_line_MHz": 0.145}, "H21": {"Vzz_1e21_V_per_m2": 2.88, "asymmetry": 0.02, "isotope": "2H", "quadrupole_coupling_size_MHz": 0.199, "highest_NQR_line_MHz": 0.15}, "O1": {"Vzz_1e21_V_per_m2": -16.1, "asymmetry": 0.86, "isotope": "17O", "quadrupole_coupling_size_MHz": 9.98, "highest_NQR_line_MHz": 2.7}, "O2": {"Vzz_1e21_V_per_m2": -16.6, "asymmetry": 0.85, "isotope": "17O", "quadrupole_coupling_size_MHz": 10.3, "highest_NQR_line_MHz": 2.78}, "N": {"Vzz_1e21_V_per_m2": -7.92, "asymmetry": 0.03, "Vzz_axis": "towards a neighbouring C", "isotope": "14N", "quadrupole_coupling_size_MHz": 3.92, "highest_NQR_line_MHz": 2.97}}}, "structure": {"cell": {"a": 6.698, "b": 20.141, "c": 8.355, "beta": 102.48}, "sites": [["C", "4a", 0, 0.0398, 0], ["C", "4a", 0.0017, 0.1981, 0.752], ["C", "4a", 0.0628, 0.4559, 0.3432], ["C", "4a", 0.0743, 0.1393, 0.2369], ["C", "4a", 0.0805, 0.1391, 0.8624], ["C", "4a", 0.144, 0.3519, 0.1919], ["C", "4a", 0.2004, 0.38, 0.6646], ["C", "4a", 0.2286, 0.4123, 0.2976], ["C", "4a", 0.3149, 0.3205, 0.1215], ["C", "4a", 0.3836, 0.356, 0.5996], ["C", "4a", 0.4171, 0.3952, 0.4417], ["C", "4a", 0.4691, 0.1279, 0.5517], ["H", "4a", -0.012, 0.2717, 0.2201], ["H", "4a", 0.0154, 0.4116, 0.9782], ["H", "4a", 0.0519, 0.1705, 0.3382], ["H", "4a", 0.0577, 0.3684, 0.5791], ["H", "4a", 0.1003, 0.0888, 0.2838], ["H", "4a", 0.1246, 0.2144, 0.6937], ["H", "4a", 0.1299, 0.4929, 0.4343], ["H", "4a", 0.1342, 0.1015, 0.7872], ["H", "4a", 0.212, 0.154, 0.9571], ["H", "4a", 0.2107, 0.1568, 0.1983], ["H", "4a", 0.2011, 0.354, 0.7791], ["H", "4a", 0.2072, 0.4333, 0.6893], ["H", "4a", 0.2411, 0.283, 0.4689], ["H", "4a", 0.2534, 0.2772, 0.0478], ["H", "4a", 0.3007, 0.442, 0.2156], ["H", "4a", 0.3593, 0.357, 0.0385], ["H", "4a", 0.3361, 0.1109, 0.5954], ["H", "4a", 0.4246, 0.1707, 0.4718], ["H", "4a", 0.4674, 0.26, 0.324], ["H", "4a", 0.4795, 0.0175, 0.7355], ["H", "4a", 0.451, 0.0723, 0.8917], ["O", "4a", 0.0657, 0.3048, 0.2939], ["O", "4a", 0.3581, 0.2869, 0.563], ["N", "4a", 0.0618, 0.0122, 0.5433]], "relaxed_in": "r²SCAN+rVV10", "starting_structure": "a measured one from the Crystallography Open Database"}, "ground_state": {"method": "r²SCAN+rVV10", "program": "dft", "energy_above_hull_meV_per_atom": 119, "magnetic_order": "none"}, "notes_on_the_results": {"notes": ["Among the atoms of N, Vzz lies along 2 different directions.", "By Löwdin's projections, N's p orbital along the axis of Vzz holds 1.49 electrons, and the two across it 1.12 each on average. These counts move charge from anions to cations, so they compare only between sites with like neighbours, and to about 0.03 electron. In our tests such counts followed large changes of a gradient, but not always those of about 10%.", "Where the asymmetry is near 1, Vzz's sign and axis say little.", "The remaining notes are on the crystal's structure and ground state.", "Its volume ends 8% smaller than in the measured structure from which it began. The calculation leaves out thermal and zero-point expansion."]}, "run_times": {"this_property": ["r²SCAN+rVV10 single point with electric field gradients (72 atoms, 80 k-points): 41 s on 16 vCPUs (Intel Xeon).", "r²SCAN+rVV10 single point (72 atoms, 80 k-points): 62 s on 16 vCPUs (Intel Xeon).", "Together these used 27 vCPU-minutes."]}}